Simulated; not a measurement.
{"reaction": "[In(H₂O)₆]³⁺ + C₄H₄NO₂⁻ ⇌ [In(C₄H₄NO₂)(H₂O)₅]²⁺ + H₂O", "what": "Binding of C₄H₄NO₂⁻, to give In(III) with 1 × succinimidate, at a net charge of +2", "ligand": {"name": "succinimidate", "as_a_neutral_molecule": "C₄H₅NO₂", "SMILES_without_its_movable_protons,_and_with_its_donors_numbered": "[O:2]=C1CCC(=[O:3])[N-:1]1"}, "about": "An equilibrium in water at 25 °C and infinite dilution, of the sort that decides what wet etches, cleans and polishes dissolve and keep in solution. A complex here has one central atom, and is given in its lowest form found, with whatever number of bound waters that has. Ions and ligands are crossed to fill series, so many of these species would really precipitate, polymerise or react further, or form too slowly to be seen, and none of that is considered.", "series": ["Binding of C₄H₄NO₂⁻, to give M(III) with 1 × succinimidate, at a net charge of +2", "Binding of L, with a charge of −1, to give In(III) with 1 × L, at a net charge of +2", "Binding of C₄H₄NO₂⁻, to give In(III) with n × succinimidate, at a net charge of +3 − n"], "method": {"solvent": "There are two models of the water, both inside a continuum. The fuller one gives each solute 12 explicit outer waters, beyond any that are bound to its centre. The other has no outer waters. The continuum has no hydrogen bonds, and hydrates small or highly charged ions too weakly, so without outer waters a reaction that neutralises charge is often too favourable by many powers of ten.", "structures": "The learned potential OrbMol-v2, with a cheap continuum and corrections from DFT, searched the number of bound waters, the donors, the protons' places, the shape and the conformation. The lowest forms were then relaxed in B3LYP-D4 by PySCF, in C-PCM water with SMD's radii, with def2-SVP on H to F, def2-TZVP on heavier atoms (less the main groups' f functions), and diffuse functions on N, chalcogens and halogens. They were ranked by their free energy in ωB97M-V, the main method, less 8 kJ/mol for each bound water, which is our estimate of its gain from outer waters. The lowest was given outer waters, as were any close second and any likely form with one or two more bound waters, which may last only among outer ones. The lowest of those was then taken, by that method and the potential's vibrations, or by DFT's own where those were in doubt. It's used in every method. The model with no outer waters uses the form from which that cluster was begun, which needn't be its own lowest. Except under its clusters, a species is described below as it is with no outer waters.", "outer_waters": "The learned potential searched about 250 arrangements of the outer waters on that form, and B3LYP-D4 relaxed the whole of the likeliest cluster in which the solute keeps its protons and ligands. Its vibrations are from one-sided differences of DFT's forces, less the potential's estimate of their anharmonic error. A solute X has the chemical potential of X(H₂O)₁₂, less that of (H₂O)₁₂ at a twelfth of the liquid's concentration. One minimum so stands for the liquid's many arrangements. Bound waters may come off as it relaxes, which leaves more than 12 outer ones, and those further ones are subtracted at water's own chemical potential. The solute's conformation isn't searched again among the waters, so it may keep an inner hydrogen bond that they would really open. A free ligand, or an ion with only water's ligands, usually has the mean of two or three independent searches. Any CCSD(T) value with outer waters is ωB97M-V's, plus what CCSD(T) changes in the reaction without them, in which each proton is for this counted as H₃O⁺ less H₂O. There is none if a species has another form among the waters.", "free_energies": "All methods share the terms for nuclear motion: a rigid rotor with B3LYP-D4's unscaled harmonic vibrations, from differences of its forces, with Grimme's free-rotor entropy for modes under about 100 cm⁻¹. Small imaginary wavenumbers, which waters' nearly free turns often give, count as real. The terms include the spin's multiplicity and the symmetry number, which for a complex and its clusters is that of its donors on the nearest ideal polyhedron, halved if it's chiral and its ligand isn't. A linear complex has the whole molecule's, if that is larger. Other forms, conformers and orbital degeneracy aren't counted. Solutes are at 1 mol/L, and water is the pure liquid.", "energies": "Final energies are single points by PySCF, in the def2-TZVPD basis with density fitting, in SMD's continuum of water at 25 °C, with SMD18's radii for Br and I and at least 2 Å for each metal. Elements past Kr have def2's scalar-relativistic core potentials, and there is no other relativity, no spin–orbit coupling and no counterpoise correction. The second continuum is C-PCM, with 1.2 times the van der Waals radii (1.32 Å for H, and at least 2.4 Å for metals) and no surface tensions. The values in a vacuum are on the same structures. There most ions with two or more negative charges don't bind their last electrons, which only the basis holds in. CCSD(T) is a composite estimate of its basis limit in a vacuum, with ωB97M-V's solvation energy added: Hartree–Fock in quadruple zeta, MP2's correlation extrapolated from triple and quadruple zeta (both by PySCF), and Psi4's DLPNO-CCSD(T) less its local MP2 in triple zeta, with its normal cut-offs, but for a tight one on pairs and looser ones on triples. The bases are jun-cc-pV(n+d)Z for H, B to F and Al to Cl, cc-pwCVnZ for the d block, and aug-cc-pwCVnZ less its highest diffuse shell for the heavier p block, with core potentials from Cu on. The d block's outer cores and the heavier p block's d shells are correlated, and other cores are frozen. On 14 small reactions of ours, the local approximation was 0.014 eV (0.6% of their mean size) from canonical CCSD(T) on average, and at most 0.04 eV (3%), and bound every complex a little too weakly.", "water": "With outer waters, a water molecule's chemical potential is the step from (H₂O)₁₂ to (H₂O)₁₃, by the means of about 16 searches of each. Without them, it's that of one molecule in the continuum, at 55.34 mol/L.", "properties": "Charges, spins and Wiberg's bond orders are of ωB97M-V's orbitals in SMD, in intrinsic atomic orbitals that are built on the free atoms' Hartree–Fock orbitals. The frontier levels are that calculation's too, where the lowest empty one is often a diffuse state, and the dipole is about the centre of mass.", "tests": "Of 464 species that were searched again with twice the starts, 13 came out over 14 kJ/mol lower with outer waters, which is 2.5 powers of ten in a constant, and 13 as much higher. The largest fall was 25 kJ/mol. Of 925 searches of outer waters on ions that had several, 1 ended over 25 kJ/mol above their middle one, or the lower of two. Such a stray is left out, but wouldn't be noticed in a complex with a ligand, which nearly always has only one. In 189 reactions with no outer waters, ωB97M-V/def2-QZVPPD was 2.9 kJ/mol from the main method on average (4.2% of their free energies' mean size). In 189 reactions with no outer waters, ωB97M-V by Psi4 was 0.9 kJ/mol from the main method on average (1.3% of their free energies' mean size).", "runs": "The runs below include those on rival forms, whose warnings needn't apply to the forms that are used."}, "doubts": ["Some of these results are doubtful; see the notes after them."], "results": [{"model": "with 12 outer waters", "equation": "[In(H₂O)₆]³⁺ + C₄H₄NO₂⁻ ⇌ [In(C₄H₄NO₂)(H₂O)₅]²⁺ + H₂O", "known_error": "Against 553 binding constants that were measured, or follow from measured constants, ωB97M-V's values with 12 outer waters were 2.5 powers of ten off on average (50% of their mean size), with a mean error of +1.8. The other methods' average misses were: PBE0-D3(BJ) 3.3, r²SCAN-D4 2.9, CCSD(T) 2.5 (on 131). Between like-charged cases that differ only in the ion or the ligand, the 2741 changes were off by 67% of their measured mean size, and 92% of the 1754 of a power of ten or more had the right sign. Within one oxidation state, the 2708 changes were off by 67% of their measured mean size, and 92% of the 1736 of a power of ten or more had the right sign. The check of ωB97M-V, whose marks were 2 powers of ten, 50% and 85%, was missed. For the 270 with a ligand that we class, like this one, as binding by one donor, the mean error was +0.3, with a standard deviation of 1.9. For the 51 with this case's charges, the mean error was +0.3, with a standard deviation of 2.1. For the 17 with this ion, the mean error was +0.4, with a standard deviation of 2.4. Too few have this ligand to give an error for those.", "scatter": "Independent searches of one solute's outer waters scatter by about 6 kJ/mol, which here is a standard deviation of about 1.4 in the value.", "log₁₀ K of binding": {"ωB97M-V": 9.1, "PBE0-D3(BJ)": 10.8, "r²SCAN-D4": 9.6, "CCSD(T)": 9.3}, "agreement": "The 4 methods agree in sign, and span 1.7, or 19% of ωB97M-V's value. They share the structures and the model of the water, whose errors aren't in that spread."}, {"model": "with no outer waters", "equation": "[In(H₂O)₆]³⁺ + C₄H₄NO₂⁻ ⇌ [In(C₄H₄NO₂)(H₂O)₅]²⁺ + H₂O", "known_error": "Against 553 binding constants that were measured, or follow from measured constants, ωB97M-V's values with no outer waters were 9.3 powers of ten off on average (185% of their mean size), with a mean error of +9.3. The other methods' average misses were: PBE0-D3(BJ) 10.0, r²SCAN-D4 10.1, LC-ωPBE-D3(BJ) 10.4, CCSD(T) 9.1 (on 188). Between like-charged cases that differ only in the ion or the ligand, the 2741 changes were off by 121% of their measured mean size, and 93% of the 1754 of a power of ten or more had the right sign. Within one oxidation state, the 2708 changes were off by 120% of their measured mean size, and 93% of the 1736 of a power of ten or more had the right sign. The check of ωB97M-V, whose marks were 2 powers of ten, 50% and 85%, was missed. For the 270 with a ligand that we class, like this one, as binding by one donor, the mean error was +6.9, with a standard deviation of 5.1. For the 51 with this case's charges, the mean error was +10.5, with a standard deviation of 5.4. For the 17 with this ion, the mean error was +11.2, with a standard deviation of 5.1. Too few have this ligand to give an error for those.", "log₁₀ K of binding": {"ωB97M-V": 15.6, "PBE0-D3(BJ)": 17.0, "r²SCAN-D4": 16.5, "LC-ωPBE-D3(BJ)": 16.6, "CCSD(T)": 15.8}, "agreement": "The 5 methods agree in sign, and span 1.4, or 9% of ωB97M-V's value. They share the structures and the model of the water, whose errors aren't in that spread.", "in_another_continuum": {"ωB97M-V in C-PCM": 25.3}}], "free_energy's_parts_kJ_per_mol": {"ωB97M-V energy in a vacuum": -1408.2, "ωB97M-V SMD solvation": 1293.5, "B3LYP-D4 nuclear motion, with spin and symmetry": 25.4, "total with no outer waters": -89.3, "ωB97M-V change to the model with outer waters": 37.1, "total with 12 outer waters": -52.2}, "species": [{"species": "[In(H₂O)₆]³⁺", "spin": "singlet", "coordination_number": 6, "shape": "octahedral", "bonds_to_the_centre": [{"donor": "H₂O", "B3LYP-D4_lengths_Å": [2.191, 2.192, 2.193, 2.193, 2.197, 2.199], "ωB97M-V_bond_orders": [0.33, 0.33, 0.33, 0.33, 0.33, 0.33]}], "ωB97M-V_charges_e": {"In": 1.79, "H₂O, on average": 0.2}, "most_positive_proton": {"on": "O", "ωB97M-V_charge_e": 0.451, "B3LYP-D4_bond_length_Å": 0.974}, "ωB97M-V_levels_eV": {"highest filled": -13.05, "lowest empty": -0.287}, "ωB97M-V_dipole_D": 6.04, "ωB97M-V_SMD_solvation_energy_kJ_per_mol": -1974.4, "CCSD_T1_diagnostic": 0.0109, "B3LYP-D4_zero_point_energy_kJ_per_mol": 389.9, "symmetry_number": 24, "searched": {"relaxations by the learned potential": 264, "constitutions ranked by DFT": 9, "forms that DFT began to relax": 6}, "other_forms": [{"form": "[In(H₂O)₇]³⁺", "spin": "singlet", "shape": "capped trigonal prismatic", "donors": {"H₂O": 7}, "free_energy_above_it_with_no_outer_waters_kJ_per_mol": {"ωB97M-V": 15.3, "PBE0-D3(BJ)": 21.7, "r²SCAN-D4": 11.4, "LC-ωPBE-D3(BJ)": 23.9}}, {"form": "[In(H₂O)₈]³⁺", "spin": "singlet", "shape": "square antiprismatic", "donors": {"H₂O": 8}, "free_energy_above_it_with_no_outer_waters_kJ_per_mol": {"ωB97M-V": 23.5, "PBE0-D3(BJ)": 35.5, "r²SCAN-D4": 18.6, "LC-ωPBE-D3(BJ)": 40.1}}], "forms_compared_with_outer_waters": {"about": "Each is from its own search, and as DFT left it. Their free energies are by ωB97M-V and the learned potential's vibrations, and are unsure by about 10 kJ/mol. ", "forms": [{"form": "[In(H₂O)₆]³⁺", "spin": "singlet", "shape": "octahedral", "donors": {"H₂O": 6}, "free_energy_kJ_per_mol": 0}, {"form": "[In(H₂O)₈]³⁺", "spin": "singlet", "shape": "dodecahedral", "donors": {"H₂O": 8}}]}, "its_clusters_with_outer_waters": [{"hydrogen_bonds_given_to_the_outer_waters": 12, "hydrogen_bonds_taken_from_them": 3, "ωB97M-V_charge_on_them_e": 0.91, "B3LYP-D4_bonds_to_the_centre_Å": {"H₂O": [2.196, 2.199, 2.2, 2.203, 2.204, 2.215]}, "ωB97M-V_chemical_potential_less_that_with_no_outer_waters_kJ_per_mol": -68.6}, {"hydrogen_bonds_given_to_the_outer_waters": 12, "hydrogen_bonds_taken_from_them": 2, "ωB97M-V_charge_on_them_e": 0.98, "B3LYP-D4_bonds_to_the_centre_Å": {"H₂O": [2.168, 2.185, 2.198, 2.198, 2.219, 2.233]}, "ωB97M-V_chemical_potential_less_that_with_no_outer_waters_kJ_per_mol": -74.7}]}, {"species": "C₄H₄NO₂⁻", "spin": "singlet", "ωB97M-V_most_negative_donor's_charge_e": -0.7, "ωB97M-V_levels_eV": {"highest filled": -9.296, "lowest empty": 1.234}, "ωB97M-V_dipole_D": 8.16, "ωB97M-V_SMD_solvation_energy_kJ_per_mol": -280.3, "CCSD_T1_diagnostic": 0.0166, "B3LYP-D4_zero_point_energy_kJ_per_mol": 205.7, "symmetry_number": 2, "searched": {"relaxations by the learned potential": 132, "constitutions ranked by DFT": 1, "forms that DFT began to relax": 1}, "its_clusters_with_outer_waters": [{"hydrogen_bonds_given_to_the_outer_waters": 0, "hydrogen_bonds_taken_from_them": 6, "ωB97M-V_charge_on_them_e": -0.41, "ωB97M-V_chemical_potential_less_that_with_no_outer_waters_kJ_per_mol": -4.5}, {"hydrogen_bonds_given_to_the_outer_waters": 0, "hydrogen_bonds_taken_from_them": 6, "ωB97M-V_charge_on_them_e": -0.41, "ωB97M-V_chemical_potential_less_that_with_no_outer_waters_kJ_per_mol": -7.5}, {"hydrogen_bonds_given_to_the_outer_waters": 0, "hydrogen_bonds_taken_from_them": 6, "ωB97M-V_charge_on_them_e": -0.41, "ωB97M-V_chemical_potential_less_that_with_no_outer_waters_kJ_per_mol": -3.2}]}, {"species": "[In(C₄H₄NO₂)(H₂O)₅]²⁺", "spin": "singlet", "coordination_number": 6, "shape": "octahedral", "opposite_each_other": ["H₂O and H₂O", "H₂O and H₂O", "H₂O and amide N of C₄H₄NO₂"], "bonds_to_the_centre": [{"donor": "amide N of C₄H₄NO₂", "B3LYP-D4_lengths_Å": [2.186], "ωB97M-V_bond_orders": [0.45]}, {"donor": "H₂O", "B3LYP-D4_lengths_Å": [2.199, 2.204, 2.22, 2.235, 2.237], "ωB97M-V_bond_orders": [0.33, 0.33, 0.31, 0.3, 0.3]}], "ωB97M-V_charges_e": {"In": 1.66, "C₄H₄NO₂": -0.45, "H₂O, on average": 0.16}, "most_positive_proton": {"on": "O", "ωB97M-V_charge_e": 0.446, "B3LYP-D4_bond_length_Å": 0.974}, "ωB97M-V_levels_eV": {"highest filled": -10.528, "lowest empty": 0.024}, "ωB97M-V_dipole_D": 13.58, "ωB97M-V_SMD_solvation_energy_kJ_per_mol": -930.5, "CCSD_T1_diagnostic": 0.0139, "B3LYP-D4_zero_point_energy_kJ_per_mol": 539.5, "symmetry_number": 4, "searched": {"relaxations by the learned potential": 220, "constitutions ranked by DFT": 25, "forms that DFT began to relax": 9}, "other_forms": [{"form": "[In(C₄H₄NO₂)(H₂O)₆]²⁺", "spin": "singlet", "shape": "pentagonal bipyramidal", "donors": {"amide N of C₄H₄NO₂": 1, "H₂O": 6}, "free_energy_above_it_with_no_outer_waters_kJ_per_mol": {"ωB97M-V": 20.9, "PBE0-D3(BJ)": 28.7, "r²SCAN-D4": 19.9, "LC-ωPBE-D3(BJ)": 30.5}}], "B3LYP-D4_harmonic_wavenumbers_cm⁻¹": "31 42 53 71 80 86 94 102 106 107 116 127 140 151 156 224 229 257 306 325 348 374 384 410 422 461 471 477 495 566 577 593 639 662 665 670 681 687 690 825 912 967 1002 1013 1019 1031 1150 1224 1253 1271 1312 1378 1391 1402 1573 1575 1581 1582 1592 1647 1738 3075 3079 3093 3100 3125 3133 3717 3724 3725 3763 3764 3790 3797 3799", "B3LYP-D4_atoms_Å": "In 0.000 0.000 0.000; O 3.304 0.826 -0.169; C 2.913 0.330 -1.230; C 3.770 0.122 -2.459; C 2.824 -0.533 -3.464; C 1.509 -0.627 -2.722; O 0.467 -1.101 -3.184; N 1.630 -0.112 -1.452; H 4.159 1.099 -2.786; H 4.635 -0.502 -2.187; H 2.670 0.055 -4.382; H 3.130 -1.545 -3.769; O -1.663 0.237 1.452; O -0.586 2.056 -0.659; O 0.427 -2.033 0.826; O 1.329 0.819 1.550; O -1.421 -0.972 -1.376; H -1.458 -0.066 2.354; H -2.482 -0.224 1.195; H -1.482 2.333 -0.401; H -0.523 2.208 -1.619; H 0.854 -2.027 1.701; H -0.348 -2.616 0.910; H 1.065 1.695 1.880; H 2.199 0.935 1.060; H -0.868 -1.094 -2.207; H -2.186 -0.423 -1.621", "forms_compared_with_outer_waters": {"about": "Each is from its own search, and as DFT left it. Their free energies are by ωB97M-V and the learned potential's vibrations, and are unsure by about 10 kJ/mol. ", "forms": [{"form": "[In(C₄H₄NO₂)(H₂O)₅]²⁺", "spin": "singlet", "shape": "octahedral", "donors": {"amide N of C₄H₄NO₂": 1, "H₂O": 5}, "free_energy_kJ_per_mol": 0}, {"form": "[In(C₄H₄NO₂)(H₂O)₆]²⁺", "spin": "singlet", "shape": "pentagonal bipyramidal", "donors": {"amide N of C₄H₄NO₂": 1, "H₂O": 6}, "free_energy_kJ_per_mol": 32}]}, "its_clusters_with_outer_waters": [{"hydrogen_bonds_given_to_the_outer_waters": 8, "hydrogen_bonds_taken_from_them": 3, "ωB97M-V_charge_on_them_e": 0.64, "B3LYP-D4_bonds_to_the_centre_Å": {"amide N of C₄H₄NO₂": [2.219], "H₂O": [2.174, 2.191, 2.218, 2.22, 2.228]}, "ωB97M-V_chemical_potential_less_that_with_no_outer_waters_kJ_per_mol": -48.6}], "the_first_cluster's_B3LYP-D4_atoms_Å": "In 0.000 0.000 0.000; O 3.375 0.593 -0.217; C 2.957 0.058 -1.247; C 3.801 -0.258 -2.465; C 2.809 -0.876 -3.449; C 1.501 -0.870 -2.690; O 0.425 -1.295 -3.142; N 1.650 -0.329 -1.446; H 4.267 0.671 -2.825; H 4.613 -0.939 -2.166; H 2.682 -0.297 -4.376; H 3.049 -1.911 -3.737; O -1.554 0.452 1.453; O -0.362 1.930 -0.973; O 0.509 -1.934 0.958; O 1.347 0.952 1.486; O -1.455 -1.092 -1.287; H -1.712 -0.134 2.245; H -2.423 0.820 1.138; H -0.892 2.584 -0.432; H -0.804 1.897 -1.869; H 0.652 -1.801 1.938; H -0.214 -2.600 0.835; H 1.065 1.895 1.693; H 2.227 0.976 1.028; H -0.919 -1.250 -2.113; H -2.253 -0.544 -1.548; O -3.461 0.511 -1.973; H -4.184 0.163 -2.517; H -2.925 1.113 -2.558; O -2.937 -3.371 2.686; H -3.900 -3.343 2.574; H -2.569 -3.409 1.772; O -1.972 4.658 -3.840; H -2.694 4.881 -4.450; H -1.181 5.053 -4.241; O -1.661 -3.392 0.254; H -1.564 -4.218 -0.244; H -1.787 -2.681 -0.414; O -2.461 5.622 -1.256; H -1.952 6.439 -1.140; H -2.268 5.328 -2.176; O 0.482 3.401 2.011; H 0.286 3.522 2.953; H -0.378 3.531 1.545; O -3.734 1.633 0.476; H -4.610 1.540 0.878; H -3.792 1.249 -0.434; O 0.886 -1.130 3.471; H -0.072 -1.062 3.684; H 1.115 -0.270 3.067; O -1.805 3.626 0.473; H -2.046 4.381 -0.122; H -2.607 3.064 0.551; O -1.666 1.963 -3.297; H -1.775 2.897 -3.590; H -1.284 1.448 -4.051; O -1.882 -1.070 3.605; H -2.428 -0.696 4.312; H -2.317 -1.924 3.334; O -0.563 0.350 -5.202; H -1.211 -0.093 -5.772; H -0.220 -0.353 -4.612"}], "notes_on_the_results": {"doubts": ["C₄H₄NO₂⁻: In a cluster with outer waters: It has an imaginary wavenumber of 110i cm⁻¹, which was counted as real, so it may not be a minimum."]}, "run_times": ["a search by a learned potential (OrbMol-v2, with a cheap continuum), with single points by B3LYP-D4 in C-PCM water in PySCF, 3 runs (3 to 25 atoms): 18 to 179 s each on 8 vCPUs (AMD EPYC).", "relaxation of the likeliest forms by B3LYP-D4 in C-PCM water, in PySCF, 2 runs (19 to 25 atoms): 99 to 591 s each on 8 vCPUs (AMD EPYC, Intel Xeon).", "a search by a learned potential (OrbMol-v2, with a cheap continuum), with single points and forces by B3LYP-D4 in C-PCM water in PySCF (25 atoms): 411 s on 8 vCPUs (AMD EPYC).", "relaxation of the likeliest forms by B3LYP-D4 in C-PCM water, in PySCF, 2 runs (3 to 11 atoms): 17 to 37 s each on 4 vCPUs (AMD EPYC).", "vibrations by B3LYP-D4 in C-PCM water, in PySCF, 2 runs (3 to 11 atoms): 5 to 181 s each on 4 vCPUs (AMD EPYC).", "def2-TZVPD single points in PySCF, in four functionals in SMD water, and in ωB97M-V also in C-PCM and a vacuum, 6 runs (3 to 25 atoms): 11 to 590 s each on 4 vCPUs (AMD EPYC, Intel Xeon).", "vibrations by B3LYP-D4 in C-PCM water, in PySCF, 5 runs (19 to 30 atoms): 238 to 1,526 s each on 16 vCPUs (AMD EPYC, Intel Xeon).", "a search of outer waters by a learned potential (OrbMol-v2, with a cheap continuum), 9 runs (47 to 66 atoms): 652 to 1,080 s each on 32 vCPUs (AMD EPYC, Intel Xeon).", "relaxation with outer waters by B3LYP-D4 in C-PCM water, in PySCF, 7 runs (47 to 61 atoms): 561 to 1,228 s each on 16 vCPUs (AMD EPYC, Intel Xeon).", "def2-TZVPD single points in PySCF, in three functionals in SMD water, 5 runs (47 to 55 atoms): 694 to 1,727 s each on 16 vCPUs (AMD EPYC, Intel Xeon).", "def2-TZVPD single points in PySCF, in three functionals in SMD water, 4 runs (61 to 66 atoms): 846 to 1,689 s each on 32 vCPUs (AMD EPYC, Intel Xeon).", "vibrations with outer waters by B3LYP-D4 in C-PCM water, in PySCF, 10 runs (47 to 63 atoms): 1,533 to 2,835 s each on 32 vCPUs (AMD EPYC, Intel Xeon).", "a search by a learned potential (OrbMol-v2, with a cheap continuum), with single points and forces by B3LYP-D4 in C-PCM water in PySCF (30 atoms): 732 s on 16 vCPUs (AMD EPYC).", "relaxation of the likeliest forms by B3LYP-D4 in C-PCM water, in PySCF (30 atoms): 1,296 s on 16 vCPUs (Intel Xeon).", "def2-TZVPD single points in PySCF, in four functionals in SMD water, and in ωB97M-V also in C-PCM and a vacuum, 4 runs (27 to 30 atoms): 911 to 1,116 s each on 8 vCPUs (Intel Xeon).", "relaxation with outer waters by B3LYP-D4 in C-PCM water, in PySCF, 2 runs (63 to 66 atoms): 943 to 1,034 s each on 32 vCPUs (AMD EPYC, Intel Xeon)."]}